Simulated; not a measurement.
{"material": "amorphous SiO₂/largely crystalline HfO₂ with an oxide layer of 75% Nb and 25% Sn", "family": "dipole layers between amorphous silica and largely crystalline hafnia", "design": {"dopant": "Nb", "codopant": "Sn", "share": 25}, "added_cations_1e14_per_cm2": {"Nb": 5.44, "Sn": 1.81}, "method": "Learned potentials made this structure. NEP89 quenched the two films, and PET-MAD relaxed them, and then, with every mass set to 25 u, melted the middle of the stack at 5000 K, held it at 3200 K for 4.5 ps, cooled it to 1400 K in 9 ps and then to 100 K, and relaxed it. r²SCAN at 500 eV (PAW, Γ point, dipole correction) then relaxed it for up to 12 steps, towards 0.12 eV/Å. Atoms tagged 0 stayed where the potentials put them, and those tagged 2 moved as one body. The undoped stacks' and crystalline oxides' values were calculated beforehand in the DFT code, with the same PAW files. A threshold shift is the vacuum step of a blank, which is the same stack with a layer of HfO₂, less this stack's.", "check_against_measurements": "This method missed its check: for six elements, differences between mean shifts were 0.32 V off, where 0.25 was allowed and predicting no change gives 0.44. That supports a large change's direction, and not its size. The other quantities are unchecked. No measured shift was compared for Nb. No measured shift was compared for Sn.", "limits": "There is no silicon channel, gate metal or fixed charge, and the layer was put at the interface by hand. The potentials have no explicit long-range electrostatics. PET-MAD's energies favour large dipoles more than r²SCAN's do, so it probably exaggerates differences between layers. The slab's free faces can set its gap. The melt's height is fixed by an assumed volume for each oxide, which the added thickness mostly repeats.", "note": "This is one small glass. Its step scatters from glass to glass by 0.6 to 1.2 V, depending on the layer, so only the mean of many is a prediction. A state's shares are as the DFT code divides it among the atoms, and another division would give other shares.", "zero_of_the_shifts": "The blank only adds HfO₂ to HfO₂, which should shift nothing, yet its vacuum step lies 0.26 ± 0.05 V from that of the stack with no layer, for an unknown cause. So the zero of these shifts is unsure by about that much, and those from the blank were mostly more negative than the measured ones. This layer's mean shift is negative from the blank and positive from the stack with no layer, so the calculation doesn't show which way it moves a threshold.", "threshold_shift_of_all_cells_V": {"mean": -0.261, "standard_error": 0.077, "cells": 123, "mean_from_the_stack_with_no_layer": 0.012}, "r2SCAN": {"vacuum_step_hafnia_less_silica_eV": -2.028, "slab_gap_eV": 2.17, "highest_filled_state_shares": {"Si": 0.04, "O": 0.94, "Hf": 0.0, "Nb": 0.01, "Sn": 0.0}, "lowest_empty_state_shares": {"Si": 0.0, "O": 0.43, "Hf": 0.02, "Nb": 0.24, "Sn": 0.31}, "threshold_shift_V": 0.502, "largest_force_left_eV_per_angstrom": 0.173, "dopants": {"Nb": {"effective_coordination_number": 4.99, "oxygen_bond_angstrom": 1.945, "share_of_its_oxygens_on_Si": 0.03, "share_of_its_oxygens_on_Hf": 0.73}, "Sn": {"effective_coordination_number": 4.67, "oxygen_bond_angstrom": 2.01, "share_of_its_oxygens_on_Si": 0.0, "share_of_its_oxygens_on_Hf": 0.5}}, "Si_O_Si_bridges": 48, "oxygens_on_one_Si": 1, "O_O_bonds": 0}, "structure_from_the_learned_potentials": {"cell_angstrom": [10.5, 10.5, 30.0], "elements": "Si Si O O Si O Si O Si Si O O O O O O Si O O Si O O Si O O O O O Si O O O O Si O O Si Si O O Si O Si Si O O Si Si O O O O O O Si O O O O O O O Si O O Si O Si Si O O Si O O O Hf Hf O Hf Hf O Hf Hf O O O O O O Hf O O O O O O O O O Hf Hf O O O Hf Hf O O O Hf O O O O Hf O Hf O O Hf Hf O Hf Hf Hf Hf O O O O O Hf O Hf O O O O O Hf O O O Hf Nb Nb Nb Nb O Sn O O Nb O O O Sn O O O Nb O O O O O O O O O O", "tags": "101011110001111000100001101100000001100111100011101010011100011000010001112212221112122122111221222121121112122221211122121121211122221121211122111111111111111111111111111", "positions_angstrom": [[0.821, 4.05, 12.007], [3.743, 7.962, 6.314], [9.566, 7.873, 12.814], [6.683, 7.696, 8.209], [9.254, 6.443, 12.087], [1.216, 7.811, 9.64], [6.242, 9.615, 12.164], [2.718, 5.631, 9.36], [7.82, 4.75, 7.367], [2.595, 2.684, 7.643], [5.491, 1.182, 6.48], [2.61, 0.822, 12.582], [2.93, 6.201, 17.549], [6.735, 0.69, 15.331], [6.008, 9.81, 10.544], [7.615, 5.301, 8.885], [2.109, 6.927, 8.623], [10.08, 1.79, 8.479], [6.088, 6.715, 10.595], [6.416, 6.373, 9.093], [4.412, 10.348, 8.442], [3.906, 3.559, 7.962], [4.159, 0.345, 6.906], [5.255, 0.24, 12.846], [5.906, 8.093, 12.692], [9.396, 4.462, 7.203], [4.39, 2.826, 12.808], [4.319, 1.281, 10.668], [6.806, 7.455, 6.597], [1.114, 6.364, 7.491], [6.284, 1.548, 8.976], [2.072, 2.208, 9.079], [2.573, 7.153, 5.461], [4.028, 4.717, 9.083], [5.128, 5.672, 8.43], [10.343, 10.429, 12.977], [10.089, 8.03, 9.736], [6.64, 1.864, 7.411], [7.368, 5.939, 6.341], [2.414, 4.536, 12.162], [0.983, 1.125, 12.751], [10.316, 5.267, 12.464], [9.367, 9.404, 12.242], [9.496, 8.738, 6.669], [3.752, 9.564, 6.014], [1.523, 3.654, 6.97], [4.105, 1.274, 12.275], [0.604, 2.137, 9.779], [4.454, 4.127, 10.515], [0.493, 5.216, 5.274], [0.401, 3.634, 10.464], [6.892, 3.44, 7.134], [0.641, 2.749, 12.956], [9.544, 8.254, 8.23], [1.056, 6.641, 5.899], [9.415, 6.74, 10.475], [7.815, 9.87, 12.473], [0.644, 1.129, 11.01], [3.296, 7.754, 7.878], [2.926, 1.389, 6.752], [8.011, 1.134, 7.014], [9.684, 9.303, 10.635], [4.032, 4.272, 12.085], [10.473, 7.84, 5.716], [5.292, 7.533, 5.981], [9.605, 1.288, 6.985], [10.063, 10.273, 6.604], [5.275, 0.471, 9.669], [0.107, 3.94, 6.266], [7.954, 8.522, 6.127], [10.096, 2.412, 5.877], [6.169, 6.552, 12.2], [5.762, 0.689, 19.216], [10.328, 8.484, 18.798], [1.929, 4.09, 22.909], [8.649, 0.589, 24.291], [6.998, 2.407, 19.412], [4.647, 7.595, 22.716], [3.402, 0.591, 24.301], [6.063, 2.341, 23.191], [7.822, 7.576, 19.24], [1.721, 9.505, 19.301], [1.819, 2.341, 19.273], [9.9, 4.093, 22.705], [0.549, 2.316, 21.077], [9.898, 0.592, 22.709], [4.698, 2.345, 24.667], [8.465, 9.45, 20.826], [4.648, 0.595, 22.713], [0.816, 5.841, 23.191], [9.741, 9.67, 16.329], [1.687, 9.53, 17.149], [5.668, 4.087, 19.104], [9.897, 7.593, 22.706], [1.928, 7.593, 22.911], [0.518, 9.387, 21.068], [9.946, 2.344, 24.665], [7.506, 9.342, 24.715], [7.506, 5.837, 24.72], [7.0, 9.481, 19.363], [6.063, 9.341, 23.193], [3.255, 2.371, 20.846], [0.397, 6.25, 17.977], [2.255, 2.342, 24.726], [9.58, 7.706, 20.525], [9.668, 0.642, 20.573], [3.002, 4.089, 18.958], [2.256, 9.342, 24.726], [5.249, 6.841, 18.994], [3.4, 7.592, 24.303], [7.178, 0.591, 22.899], [4.648, 4.099, 22.715], [1.928, 0.592, 22.913], [5.73, 9.197, 20.944], [0.815, 2.341, 23.194], [5.796, 2.402, 21.099], [4.835, 5.526, 17.261], [3.204, 5.744, 20.845], [9.947, 9.338, 24.665], [8.652, 7.588, 24.292], [9.669, 4.135, 20.602], [7.505, 2.339, 24.714], [4.323, 0.59, 20.604], [4.146, 7.531, 20.595], [0.814, 9.341, 23.194], [3.111, 7.928, 16.296], [7.178, 4.092, 22.901], [3.239, 9.37, 20.828], [8.264, 0.629, 18.904], [2.966, 0.633, 19.113], [7.175, 7.589, 22.907], [3.4, 4.091, 24.302], [9.947, 5.839, 24.662], [8.651, 4.089, 24.29], [0.506, 5.954, 20.89], [1.765, 2.107, 17.215], [4.698, 5.842, 24.677], [8.52, 2.338, 20.796], [2.255, 5.842, 24.722], [4.335, 4.074, 20.623], [0.441, 0.714, 19.046], [8.507, 5.894, 20.841], [4.7, 9.344, 24.672], [6.061, 5.839, 23.198], [10.362, 7.853, 16.797], [5.126, 10.095, 16.244], [1.764, 5.673, 19.105], [0.864, 0.772, 16.346], [2.335, 7.57, 19.475], [8.581, 4.784, 16.375], [4.673, 6.771, 15.822], [4.066, 9.227, 15.024], [5.997, 2.618, 15.763], [8.176, 4.18, 19.162], [6.884, 9.541, 17.278], [4.424, 1.257, 16.265], [8.227, 0.464, 16.72], [6.926, 5.632, 17.465], [5.852, 5.759, 21.105], [0.522, 4.007, 19.156], [7.02, 5.813, 19.467], [7.029, 2.374, 17.312], [4.258, 9.091, 17.601], [1.251, 7.464, 15.629], [7.14, 3.771, 14.945], [1.262, 0.944, 14.6], [8.994, 6.907, 16.101], [5.006, 5.481, 12.657], [7.704, 6.051, 12.494], [4.687, 3.833, 16.24], [9.691, 1.732, 16.416]]}, "structure_after_r2SCAN": {"cell_angstrom": [10.5, 10.5, 30.0], "elements": "Si Si O O Si O Si O Si Si O O O O O O Si O O Si O O Si O O O O O Si O O O O Si O O Si Si O O Si O Si Si O O Si Si O O O O O O Si O O O O O O O Si O O Si O Si Si O O Si O O O Hf Hf O Hf Hf O Hf Hf O O O O O O Hf O O O O O O O O O Hf Hf O O O Hf Hf O O O Hf O O O O Hf O Hf O O Hf Hf O Hf Hf Hf Hf O O O O O Hf O Hf O O O O O Hf O O O Hf Nb Nb Nb Nb O Sn O O Nb O O O Sn O O O Nb O O O O O O O O O O", "tags": "101011110001111000100001101100000001100111100011101010011100011000010001112212221112122122111221222121121112122221211122121121211122221121211122111111111111111111111111111", "positions_angstrom": [[0.801, 4.098, 11.955], [3.743, 7.962, 6.314], [9.498, 7.909, 12.788], [6.683, 7.696, 8.209], [9.235, 6.473, 12.056], [1.213, 7.809, 9.652], [6.204, 9.603, 12.121], [2.722, 5.633, 9.376], [7.82, 4.75, 7.367], [2.595, 2.684, 7.643], [5.491, 1.182, 6.48], [2.554, 0.983, 12.602], [2.154, 6.705, 17.256], [6.333, 1.117, 14.902], [5.964, 9.805, 10.523], [7.615, 5.301, 8.885], [2.109, 6.927, 8.623], [10.08, 1.79, 8.479], [6.077, 6.724, 10.596], [6.416, 6.373, 9.093], [4.412, 10.348, 8.442], [3.906, 3.559, 7.962], [4.159, 0.345, 6.906], [5.156, 0.181, 12.821], [5.895, 8.094, 12.693], [9.396, 4.462, 7.203], [4.481, 2.849, 12.879], [4.323, 1.323, 10.672], [6.806, 7.455, 6.597], [1.114, 6.364, 7.491], [6.284, 1.548, 8.976], [2.072, 2.208, 9.079], [2.573, 7.153, 5.461], [4.028, 4.717, 9.083], [5.128, 5.672, 8.43], [10.303, 10.451, 12.898], [10.089, 8.034, 9.718], [6.64, 1.864, 7.411], [7.368, 5.939, 6.341], [2.421, 4.49, 12.172], [0.888, 1.201, 12.666], [10.342, 5.34, 12.432], [9.314, 9.428, 12.186], [9.496, 8.738, 6.669], [3.752, 9.564, 6.014], [1.523, 3.654, 6.97], [4.069, 1.287, 12.256], [0.594, 2.18, 9.739], [4.462, 4.115, 10.524], [0.493, 5.216, 5.274], [0.413, 3.688, 10.412], [6.892, 3.44, 7.134], [0.522, 2.812, 12.888], [9.544, 8.254, 8.23], [1.056, 6.641, 5.899], [9.383, 6.76, 10.455], [7.764, 9.91, 12.434], [0.615, 1.171, 10.97], [3.296, 7.754, 7.878], [2.926, 1.389, 6.752], [8.011, 1.134, 7.014], [9.65, 9.315, 10.598], [4.034, 4.296, 12.071], [10.473, 7.84, 5.716], [5.292, 7.533, 5.981], [9.605, 1.288, 6.985], [10.063, 10.273, 6.604], [5.262, 0.488, 9.654], [0.107, 3.94, 6.266], [7.954, 8.522, 6.127], [10.096, 2.412, 5.877], [6.172, 6.558, 12.186], [5.1, 1.112, 18.861], [9.627, 8.924, 18.488], [1.199, 4.534, 22.554], [7.919, 1.033, 23.936], [6.273, 2.79, 18.964], [3.918, 8.039, 22.36], [2.672, 1.035, 23.945], [5.333, 2.784, 22.835], [7.128, 8.0, 18.851], [1.024, 9.92, 19.042], [1.185, 2.75, 18.925], [9.17, 4.537, 22.35], [-0.184, 2.755, 20.704], [9.169, 1.036, 22.354], [3.968, 2.788, 24.312], [7.727, 9.897, 20.441], [3.918, 1.039, 22.358], [0.086, 6.285, 22.836], [9.077, 9.951, 16.021], [1.057, 9.84, 16.93], [5.105, 4.533, 18.776], [9.167, 8.036, 22.351], [1.198, 8.037, 22.556], [-0.24, 9.837, 20.722], [9.216, 2.788, 24.31], [6.776, 9.786, 24.36], [6.776, 6.281, 24.365], [6.297, 9.902, 18.969], [5.333, 9.785, 22.838], [2.559, 2.823, 20.478], [-0.33, 6.682, 17.765], [1.526, 2.785, 24.371], [8.851, 8.132, 20.181], [8.965, 1.094, 20.207], [2.495, 4.556, 18.494], [1.527, 9.786, 24.37], [4.482, 7.28, 18.661], [2.671, 8.035, 23.947], [6.448, 1.035, 22.544], [3.918, 4.542, 22.36], [1.198, 1.035, 22.557], [5.002, 9.602, 20.533], [0.086, 2.785, 22.839], [5.096, 2.83, 20.709], [3.953, 5.779, 16.995], [2.472, 6.119, 20.493], [9.218, 9.781, 24.31], [7.922, 8.031, 23.937], [9.041, 4.585, 20.212], [6.775, 2.782, 24.359], [3.648, 1.008, 20.268], [3.416, 7.976, 20.312], [0.085, 9.784, 22.839], [2.489, 8.351, 15.892], [6.448, 4.535, 22.545], [2.521, 9.82, 20.569], [7.609, 1.034, 18.515], [2.312, 1.015, 18.787], [6.445, 8.033, 22.552], [2.671, 4.535, 23.946], [9.217, 6.282, 24.307], [7.921, 4.532, 23.935], [-0.244, 6.396, 20.552], [1.237, 2.52, 16.905], [3.968, 6.286, 24.322], [7.817, 2.891, 20.261], [1.525, 6.286, 24.366], [3.682, 4.486, 20.286], [-0.218, 1.154, 18.684], [7.723, 6.215, 20.417], [3.97, 9.788, 24.316], [5.331, 6.283, 22.843], [9.713, 8.178, 16.524], [4.637, 10.399, 15.669], [1.146, 6.113, 18.802], [0.333, 1.111, 16.16], [1.64, 8.01, 19.23], [7.585, 5.274, 16.359], [3.834, 6.963, 15.49], [3.522, 9.464, 14.551], [5.435, 2.943, 15.196], [7.697, 4.759, 18.352], [6.287, 9.941, 16.864], [3.966, 1.612, 15.61], [7.67, 0.868, 16.392], [6.006, 6.212, 17.081], [5.111, 6.225, 20.745], [-0.015, 4.446, 18.845], [6.238, 6.306, 19.115], [6.306, 2.7, 16.906], [3.73, 9.552, 17.07], [0.573, 7.874, 15.349], [6.922, 4.198, 14.878], [1.013, 1.073, 14.525], [8.43, 6.953, 15.827], [5.009, 5.484, 12.671], [7.698, 6.046, 12.485], [4.23, 4.176, 15.807], [9.16, 2.09, 16.068]]}, "run_times": ["melt and quench of 2 cells with the learned potential PET-MAD, 64 runs (171 atoms): 3,361 to 6,929 s each on 4 vCPUs (AMD EPYC, Intel Xeon).", "r²SCAN relaxation, 128 runs (171 atoms): 155 to 892 s each on 16 vCPUs (AMD EPYC, Intel Xeon).", "HSE06 single point, 4 runs (171 atoms): 633 to 824 s each on 16 vCPUs (AMD EPYC, Intel Xeon)."]}